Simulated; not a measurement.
{"material": "amorphous Si₅₈B₃₂Al₁₀ oxide", "nominal_atomic_percent": {"Al": 3.58, "B": 11.47, "O": 64.16, "Si": 20.79}, "how_its_cells_were_made": "The learned potential PET-MAD-S 1.6 cooled 6 melts of about 101 atoms (starting temperature 4100 to 4500 K) at 110 to 120 K/ps, with its pressure corrected to DFT's, to 45% of their starting temperature, and then to 300 K in a few ps. VASP, in r²SCAN+rVV10 without spin, then relaxed each glass's atoms and volume at 0 K. Springs kept the hot anions from pairing. So fast a quench leaves more disorder than a real glass has, and the composition may really crystallise or unmix.", "cell": "Number 4 of 6. One cell's values scatter about the glass's.", "atoms_in_the_cell": {"Al": 3, "B": 11, "O": 63, "Si": 21}, "structure": {"method": "A learned potential's quench, last relaxed in r²SCAN+rVV10 by our DFT code.", "cubic_cell_side_angstrom": 11.306, "positions_angstrom": {"Al": [[10.32, 7.67, 3.27], [11.0, 1.45, 7.22], [1.69, 7.39, 5.13]], "B": [[9.0, 7.64, 7.68], [6.32, 4.41, 6.11], [9.83, 0.76, 3.04], [2.97, 5.02, 8.95], [4.38, 8.81, 10.77], [4.86, 9.29, 1.77], [3.89, 7.33, 4.67], [9.08, 6.97, 0.75], [1.67, 2.29, 6.48], [10.72, 5.33, 9.22], [8.59, 2.69, 2.09]], "O": [[4.56, 5.87, 2.21], [3.5, 4.57, 7.78], [3.14, 8.6, 4.69], [8.68, 8.2, 0.26], [5.46, 11.25, 9.1], [7.02, 6.2, 9.47], [0.5, 7.41, 3.95], [0.26, 6.21, 8.65], [4.56, 10.79, 5.31], [5.73, 4.19, 0.6], [7.77, 7.35, 7.16], [9.15, 7.92, 9.02], [3.08, 6.32, 4.94], [5.73, 8.25, 1.95], [1.43, 7.65, 6.78], [5.25, 3.57, 5.97], [2.2, 1.17, 1.02], [1.1, 10.81, 10.48], [10.14, 7.66, 6.95], [8.72, 5.79, 0.13], [8.46, 3.79, 2.91], [9.04, 10.63, 5.86], [4.91, 7.53, 10.73], [5.19, 7.33, 4.32], [7.26, 9.52, 9.72], [1.26, 3.65, 0.95], [6.91, 9.87, 4.54], [2.97, 2.48, 6.22], [0.89, 2.73, 7.47], [7.7, 2.39, 1.11], [0.91, 1.35, 5.66], [9.86, 10.13, 10.19], [2.24, 11.01, 4.08], [4.45, 9.67, 0.51], [6.89, 0.79, 5.93], [7.28, 4.57, 5.15], [11.06, 0.34, 3.52], [7.64, 3.73, 10.18], [5.82, 3.77, 3.15], [6.28, 9.85, 7.13], [6.42, 5.09, 7.27], [5.73, 1.93, 10.69], [8.0, 0.19, 8.2], [4.33, 10.0, 2.8], [9.41, 1.8, 6.66], [7.08, 6.09, 2.97], [9.86, 6.89, 1.85], [8.73, 11.3, 3.32], [9.24, 8.77, 3.93], [11.14, 4.48, 10.21], [3.6, 3.3, 1.94], [4.75, 2.31, 8.24], [1.63, 2.23, 3.3], [0.43, 8.87, 8.84], [3.29, 0.99, 9.98], [9.7, 1.9, 2.32], [3.69, 9.01, 9.57], [3.03, 6.36, 9.23], [9.38, 5.26, 8.9], [5.2, 7.31, 7.99], [11.16, 0.07, 8.19], [2.46, 4.17, 9.9], [0.91, 2.08, 10.24]], "Si": [[0.24, 7.63, 7.83], [6.62, 6.53, 7.94], [8.52, 10.09, 4.4], [8.36, 0.6, 6.66], [4.86, 4.28, 1.96], [6.7, 3.04, 11.3], [7.19, 4.55, 3.54], [1.88, 0.88, 10.74], [8.19, 5.24, 10.02], [3.58, 10.14, 4.21], [6.75, 10.52, 8.55], [4.79, 1.33, 9.52], [4.18, 7.46, 9.24], [4.13, 3.25, 7.09], [2.16, 2.6, 1.81], [11.28, 10.32, 9.39], [6.12, 10.65, 5.72], [8.73, 8.97, 10.16], [1.15, 0.9, 4.08], [5.67, 6.9, 2.83], [1.12, 3.64, 10.63]]}}, "density": {"method": "The volume that VASP's r²SCAN+rVV10 gave after the learned potential's quench.", "known_error": "It was 4% from the measured density (root mean square) in 45 oxide glasses and dense films.", "g_per_cm3": 2.07}, "thermal_conductivity": {"method": "Calculated by the harmonic theory of Allen and Feldman, in r²SCAN+rVV10 without spin, by our plane-wave PAW DFT code. That relaxed the cell's atoms again at its volume, to 0.003 eV/Å, and found its force constants by perturbation theory, at 500 eV and Γ. They were interpolated to 4×4×4 wavevectors, with the long-ranged forces of the Born charges. A mode's diffusivity sums its couplings to the others by the heat flux, and we gave that sum's delta function a Gaussian's standard deviation of 1.7 meV, which is four spacings of the lower half of the modes. The modes have Bose–Einstein statistics, and the structure is frozen at every temperature. Anharmonicity, the long free paths of sound waves, any electrons' heat and a film's interfaces are left out.", "known_error": "It usually reads low, and it failed its check on films. For about 55 bulk oxide glasses at room temperature, it gave a median 0.8 of the measured value, and 0.65 to 1.1 for eight in ten. About a quarter of those were measured as diffusivities, which we multiplied by our own heat capacities. For 19 oxide and nitride films the median was 0.8 too, but that range was 0.5 to 1.6, and it predicted the changes between one laboratory's films no better than assuming none. In–Zn and In–Ga–Zn oxides read 0.45 to 0.75, and no oxide of Hf or Zr could be checked. Other temperatures are nearly unchecked, and the cold values can be much lower still, as Si₃N₄'s was at 100 K.", "at_300_k_w_per_m_k": 0.7, "along_x_y_and_z_at_300_k_w_per_m_k": [0.771, 0.603, 0.726], "by_temperature_w_per_m_k": {"100 K": 0.353, "150 K": 0.483, "200 K": 0.577, "250 K": 0.647, "300 K": 0.7, "400 K": 0.776, "500 K": 0.825, "600 K": 0.859}}, "dielectric_response": {"method": "Perturbation theory in r²SCAN+rVV10 by our DFT code, on a shifted 2×2×2 mesh, with the ions' part from the harmonic modes at Γ. One soft mode can dominate that part in a cell.", "known_error": "These weren't themselves checked against measurements. In 356 oxide cells both constants were a median 2% above those of a method in VASP, whose static constant erred by about 25% against measured oxides. That one was 1.6 to 1.8 times too high for five of nine films with much La or Zr, and only 0.4 to 0.6 of the four highest measured constants, those of Nb₂O₅, SrTa₂O₆, LaLuO₃ and a bismuth borate.", "electronic_dielectric_constant": 2.11, "static_dielectric_constant": 3.57, "mean_born_charges_e": {"Al": 2.53, "B": 2.13, "O": -1.55, "Si": 3.16}}, "run_times": ["r²SCAN+rVV10 relaxation, perturbation theory with a field and Allen–Feldman sums in our DFT code (98 atoms): 377 s on 16 vCPUs (AMD EPYC)."]}